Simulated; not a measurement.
{"formula": "Sc6IrP2", "space_group": "P-62m", "property": "a calculation that gave no result", "of": {"calculation": "a calculation of field gradients", "settings": {"element": "Ir", "spin_orbit": false}}, "method": {"name": "a calculation of field gradients, for the crystal as relaxed in r²SCAN", "program": "dft"}, "notes": ["The remaining notes are on the crystal's structure and ground state.", "r²SCAN can give a metal moments that are too large, or that the real one lacks, and can choose the wrong order."], "structure": {"cell": {"a": 7.227, "c": 3.856}, "sites": [["Sc", "3f", 0.4101, 0, 0], ["Sc", "3g", 0.7458, 0, 0.5], ["Ir", "1a", 0, 0, 0], ["P", "2d", "1/3", "2/3", 0.5]], "relaxed_in": "r²SCAN", "starting_structure": "a calculated one from the Alexandria database"}, "ground_state": {"method": "r²SCAN", "program": "dft", "energy_above_hull_meV_per_atom": 72, "magnetic_order": "ferromagnetic"}, "notes_on_the_results": {"notes": ["The electrons settled in another state when they were calculated again."]}, "run_times": {"this_calculation": ["r²SCAN single point with electric field gradients, 2 runs (9 atoms, 3,024 k-points, spin-polarised, 800 eV cutoff): 4.5 to 6.2 min each on 16 vCPUs (AMD EPYC)."]}}